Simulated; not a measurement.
{"formula": "CrGa2Sb2", "space_group": "Ibam", "property": "Bader charges", "method": {"name": "r²SCAN, with Bader's analysis of the density", "program": "our DFT code", "known_error": "In our tests on over 100 crystals, our DFT code's and VASP's mean charges of an element differed by 0.01 e in the median, and by about 0.3 e at most, in perchlorates, where our DFT code's match a calculation with all the electrons."}, "notes": ["A Bader charge is not an oxidation state: in a salt it's usually smaller, and in an alloy it also counts how the atoms share the space.", "Our own script averages the atoms' charges, and gives any maximum of the density on a bond between two like atoms of a non-metal or metalloid to those atoms.", "Electrons between the atoms, as in an electride, count as an atom's unless the density has a maximum there.", "The values leave out spin–orbit coupling.", "The remaining notes are on the crystal's structure and ground state.", "r²SCAN puts the magnetic metals Cr, Fe and Co too low in energy beside many of their compounds, so one that has been made can seem unstable, most of all where that element is among its competing phases.", "A non-collinear magnetic order, of which none was calculated, may be lower.", "r²SCAN can give a metal moments that are too large, or that the real one lacks, and can choose the wrong order."], "values": {"mean_charges_e": {"Cr": 0.56, "Ga": 0.14, "Sb": -0.42}, "mean_basin_volumes_Å3": {"Cr": 12.4, "Ga": 17.6, "Sb": 28.1}}, "structure": {"cell": {"a": 5.973, "b": 11.81, "c": 5.888}, "sites": [["Cr", "4a", 0, 0, 0.25], ["Ga", "8j", 0.2303, 0.371, 0], ["Sb", "8j", 0.2262, 0.6381, 0]], "relaxed_in": "r²SCAN", "starting_structure": "a calculated one from the Open Quantum Materials Database"}, "ground_state": {"method": "r²SCAN", "program": "our DFT code", "energy_above_hull_meV_per_atom": 117, "magnetic_order": "antiferromagnetic"}, "run_times": {"this_property": ["Our DFT code, r²SCAN single point with Bader charges (20 atoms, 288 k-points, spin-polarised): 99 s on 16 vCPUs (AMD EPYC)."]}}